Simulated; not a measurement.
{"formula": "CaScIrO6", "space_group": "P-31c", "property": "surface energy and work function", "of": {"face": "(0 0 0 1)", "terminations": ["3 O, with ScIr at 1.06 Å beneath it as cut", "Ca, with 3 O at 1.38 Å beneath it as cut"]}, "method": {"name": "r²SCAN on a slab", "program": "dft", "known_error": "In our r²SCAN tests on four faces of Fe and Ni, work functions were 0.25 to 1.0 eV too low, and Fe's mean surface energy matched measurement; other magnets' are untested."}, "notes": ["The slab was started in the crystal's magnetic order, and no other was tried at the face.", "The surface stress is rough: in our test on one face of a metal, it went from 0.8 to 1.9 N/m with the mesh and the thickness.", "The moments are sizes, for each element's outermost atoms, however deep those lie. Each is within a sphere whose radius is about 0.4 of its atom's shortest bond, so a change in that bond at the face changes the value by that alone.", "The cut breaks 12.5 Ca–O (2.36 Å) bonds per nm², for the two new faces together.", "The slab's two sides differ, so its energy and stress are their means, and any pair of numbers is in the order of the terminations.", "The slab is bare and stoichiometric. A learned potential (PET-OMat) chose its cut and starting positions, from which r²SCAN relaxed it, with its middle held. A reconstruction may have been missed, and no other thickness was tried.", "The values leave out spin–orbit coupling.", "The remaining notes are on the crystal's structure and ground state.", "Without a U, r²SCAN can turn an insulating oxide or halide with moments into a metal.", "The magnetic orders were compared without spin–orbit coupling, which is strong on Ir, and can change which is lowest.", "r²SCAN can give a metal moments that are too large, or that the real one lacks, and can choose the wrong order."], "caution": "Some of these results are doubtful; see the notes after them.", "structure": {"cell": {"a": 5.27, "c": 9.759}, "sites": [["Ca", "2b", 0, 0, 0], ["Sc", "2c", "1/3", "2/3", 0.25], ["Ir", "2d", "2/3", "1/3", 0.25], ["O", "12i", 0.0279, 0.3771, 0.6409]], "relaxed_in": "r²SCAN", "starting_structure": "a calculated one from the Alexandria database", "slab": {"atoms": 36, "thickness_A": 19.5, "surface_cell": {"a": 5.27, "b": 5.27, "gamma": 120.0}}}, "values": {"mean_surface_energy_J_per_m2": 0.76, "work_function_eV": [7.66, 5.71], "mean_tensile_surface_stress_averaged_over_directions_N_per_m": -1.9, "outer_atoms_move_out_from_slab_middle_A": [{"O": 0.0}, {"Ca": -1.25}], "moment_within_spheres_of_topmost_atoms_μB": [{"Ir": 0.36}, {"Ir": 1.12}], "their_moment_within_spheres_in_the_crystal_μB": [{"Ir": 0.79}, {"Ir": 0.79}]}, "ground_state": {"method": "r²SCAN", "program": "dft", "energy_above_hull_meV_per_atom": 92, "magnetic_order": "ferromagnetic"}, "notes_on_the_results": {"notes": ["Relaxing moves Ca atoms by up to 1.2 Å, so the values are of a face that has rearranged, and may no longer end as it was cut.", "Another cut of this face gives 0.72 J/m².", "The remaining notes are on the crystal's structure and ground state.", "The Ir ions lie on a symmetry axis and, by a rough count from the net moment, may have their d level partly filled. Uniform strains that split it led to no clearly lower state, but no run started from a Jahn–Teller distortion that alternates from ion to ion. So r²SCAN could have missed a gap that needs such a distortion, or an order of the orbitals or charges."]}, "run_times": {"this_property": ["The learned potential PET-OMat, first guess at the structure, which DFT may not use (18 atoms): 36 s on 4 vCPUs (AMD EPYC).", "The learned potential PET-OMat, screening and relaxations of candidate slabs, 4 runs: from 93 s (at most 96 atoms, 1 face) to 7.0 min (at most 96 atoms, 11 faces) on 16 vCPUs (AMD EPYC), summing to 17 min.", "r²SCAN relaxation in a fixed cell, 5 runs (spin-polarised, cell with vacuum): from 77 s (36 atoms, 49 k-points, 5 steps) to 4.7 min (72 atoms, 21 k-points, 9 steps) on 16 vCPUs, summing to 16 min.", "r²SCAN single point, 9 runs (spin-polarised): from 19 s (18 atoms, 847 k-points) to 9.8 min (72 atoms, 55 k-points, cell with vacuum) on 16 vCPUs, summing to 30 min.", "Together these used 17 vCPU-hours.", "These runs were for 5 cuts of its faces together."]}}